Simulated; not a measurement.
{"film": "amorphous InGaZnO₄ (cooled at 3 K/ps)", "defect": "one H in an oxygen vacancy", "method": "Plane-wave PAW DFT in VASP 6.6.1, with the potentials In_d, Ga_d_GW, Zn, O and H, at 450 eV, in a periodic amorphous cell of about 72 metal atoms, made self-consistent at the one k-point (¼, ¼, ¼). Each run begins with a rough one in PBEsol, which in a charged cell gives a BRMIX warning, as it starts from neutral atoms. Every run is a single point at a structure that r²SCAN relaxed in our DFT code, in a cell that a learned potential had quenched. A defect's structure is a minimum from a search about one site. It needn't be the lowest there, nor its charge the stable one. The cell has one defect for about 100 O, and a uniform background cancels any charge. Its O are matched to the perfect film's by the least movement, which also names any vacant site, and a distance from the defect is from the nearest of that site and its H. r²SCAN and LAK are meta-GGAs, and HSE06 is a screened hybrid. A quadrupole coupling, as NMR sees it, is C_Q = eQV_zz/h, where V_zz is the largest principal value in size of the electric field gradient at the nucleus, with the atoms at rest and no spin. η is that tensor's asymmetry, from 0 to 1, and near 1 the sign of C_Q means little. Q is 2.85783 for ²H, −25.58 for ¹⁷O, 772 for ¹¹⁵In, 107 for ⁷¹Ga and 122 for ⁶⁷Zn, in mb (Pyykkö, Mol. Phys. 116, 1328, 2018), the last good to 8%. The cores are frozen, so their polarisation is left out. The atoms described are any H, any hydroxyl's O, the nearest metal to any H on metal and, where electrons are trapped, the nearby metal or pair of metals whose spheres gain most s electrons in r²SCAN. Beside an H, those must also match the metals that hold the electrons in our DFT code. If that leaves no O or no metal, the most changed one is added, which is that within 4 Å whose 1s level the defect moves most, up or down. In, Ga and Zn count as bonded to O within 2.65, 2.35 and 2.5 Å, and to H within 2.45, 2.2 and 2.25, and H to O within 1.3.", "film's_making": "The film is modelled by 8 cubic, periodic and stoichiometric cells of 168 atoms, with no surface and no hydrogen of their own. A learned potential cooled each from a melt, at 3 K/ps from 1,900 to 700 K, at no pressure. r²SCAN relaxed the cells to zero pressure, though a cube keeps a shear stress of about 1 GPa, and aged them: it put a vacancy (neutral, and +2) or a proton at each O, or a hydride beside each metal atom, relaxed, undid that and relaxed again, and kept any form that was over 0.04 eV lower with no O–O or metal–metal bond. A wider search can still find lower ones. A sputtered or ALD film isn't made so, and its structure may differ.", "known_errors": "Against PySCF's r²SCAN with all electrons in 11 small molecules, the gradients at In, Ga and Zn were on average 10 to 12% too small with the usual potentials, and 2 to 4% with semicore ones, which free the next s and p shells. With either they were about 4% too small at O, and 3% too large at H. In four cells of amorphous InGaZnO₄, semicore potentials raised In's by 10%, Ga's by 9% and Zn's by 4%. No value here is corrected for that. In five defects' cells with the usual potentials, a cutoff of 600 eV or four k-points moved an element's in r²SCAN by under 1% on average. No larger cell was tried, and no second code has repeated a film.", "lab_check": "Against seven measured couplings of Zn, Ga and O in crystalline oxides and hydroxides, r²SCAN's median miss was 20%, which misses our bar of 15%, LAK's 20% and HSE06's 18%. r²SCAN's were 20 to 26% too small at three Ga, 43% at the one Zn, and up to 17% too large at three O. With semicore potentials, which we tried afterwards, its median miss was 18%. We found none at In or H, or in a film.", "series": "Quadrupole couplings: single H atoms in oxygen vacancies in amorphous InGaZnO₄ (cooled at 3 K/ps)", "cell": {"name": "cell 6, site 148", "atoms_with_no_defect": "In24 Ga24 Zn24 O96", "side_Å": 12.9, "film's_density_g/cm³": 5.88}, "charge": "−1", "hydrogen_is": "H on metal", "metals_about_the_vacant_site_in_the_perfect_film": "InGaZn", "atoms_within_4_Å_of_the_defect_or_described_below,_by_their_numbers_in_this_cell,_xyz_in_Å": "the vacant site: -0.40 -0.01 -0.30; H 167: 0.00 0.00 0.00; Zn 56: -1.50 0.75 0.80; In 13: 0.83 -1.56 0.20; O 103: -2.55 -0.08 -0.76; Ga 47: -1.79 -0.20 -2.46; O 147: -1.01 2.67 0.20; O 127: -0.61 0.91 2.60; O 113: -0.07 -0.76 -3.07; O 115: -0.98 -2.80 0.24; O 140: 2.80 -0.36 0.88; O 153: 1.81 2.34 -0.62; O 108: 0.11 -1.89 2.49; O 155: -1.36 1.57 -2.83; O 112: 1.62 -2.28 -1.71; Ga 34: 3.09 1.04 -0.40; Ga 25: -1.22 2.95 -1.66; O 117: -3.18 0.86 1.86; Ga 27: 0.02 -0.43 3.67; Ga 38: -1.57 -2.72 1.98; O 86: 2.21 -3.01 0.95; In 16: 0.90 3.68 0.77; In 21: -3.17 -2.02 -3.78", "about_this_form": ["Its H is bonded as at charge +1, and metals nearby trap the two further electrons. Except in Ga-rich films with no In, such forms nearly always lie over their site's form at +1 in HSE06, even with the Fermi level at the conduction edge."], "nuclei": [{"nucleus": "²H of atom 167", "is": "an H on metal", "neighbours_(and_how_many_O_each_metal_has)": "In at 1.78 Å (5 O), Zn at 1.86 Å (4 O); nearest O at 2.67 and 2.82 Å", "C_Q_MHz": {"r²SCAN": 0.062, "LAK": 0.065, "HSE06": 0.064}, "η": {"r²SCAN": 0.19, "LAK": 0.19, "HSE06": 0.2}}, {"nucleus": "¹⁷O of atom 103", "is": "the most changed O within 4 Å", "neighbours_(and_how_many_O_each_metal_has)": "Ga at 1.87 Å (3 O), Ga at 1.89 Å (4 O), Zn at 2.05 Å (4 O)", "from_the_defect_Å": 2.21, "in_the_perfect_film": "Ga at 1.86 Å (4 O), Ga at 1.88 Å (4 O), In at 2.16 Å (5 O)", "moved_from_there_Å": 1.54, "in_the_perfect_film_in_r²SCAN": {"C_Q_MHz": 5.62, "η": 0.19}, "C_Q_MHz": {"r²SCAN": 5.36, "LAK": 4.98, "HSE06": 5.52}, "η": {"r²SCAN": 0.38, "LAK": 0.42, "HSE06": 0.4}}, {"nucleus": "¹¹⁵In of atom 13", "is": "the nearest metal to an H on metal", "neighbours": "O at 2.14, 2.18, 2.19, 2.41 and 2.43 Å; H at 1.78 Å; nearest metal Ga at 3.20 Å", "from_the_defect_Å": 1.78, "in_the_perfect_film": "O at 2.07, 2.14, 2.19, 2.20, 2.30 and 2.35 Å; nearest metal Ga at 3.17 Å", "moved_from_there_Å": 0.05, "in_the_perfect_film_in_r²SCAN": {"C_Q_MHz": -241, "η": 0.27}, "C_Q_MHz": {"r²SCAN": -355, "LAK": -353, "HSE06": -371}, "η": {"r²SCAN": 0.16, "LAK": 0.16, "HSE06": 0.17}}, {"nucleus": "¹¹⁵In of atom 21", "is": "a metal with a share of the trapped electrons", "neighbours": "O at 2.19, 2.19, 2.37 and 2.38 Å; nearest metal Ga at 2.64 Å", "from_the_defect_Å": 4.89, "in_the_perfect_film": "O at 2.09, 2.16, 2.17, 2.17 and 2.20 Å; nearest metal Zn at 2.91 Å", "moved_from_there_Å": 0.15, "s_electrons_gained_in_r²SCAN": 0.17, "in_the_perfect_film_in_r²SCAN": {"C_Q_MHz": 296, "η": 0.32}, "C_Q_MHz": {"r²SCAN": -412, "LAK": -422, "HSE06": -440}, "η": {"r²SCAN": 0.97, "LAK": 0.94, "HSE06": 0.95}}, {"nucleus": "⁷¹Ga of atom 47", "is": "a metal with a share of the trapped electrons", "neighbours": "O at 1.86, 1.87 and 1.91 Å; nearest metal In at 2.64 Å", "from_the_defect_Å": 2.58, "in_the_perfect_film": "O at 1.82, 1.82, 1.86 and 1.86 Å; nearest metal Ga at 3.19 Å", "moved_from_there_Å": 0.76, "s_electrons_gained_in_r²SCAN": 0.09, "in_the_perfect_film_in_r²SCAN": {"C_Q_MHz": -8.2, "η": 0.98}, "C_Q_MHz": {"r²SCAN": 29.4, "LAK": 29.7, "HSE06": 30.0}, "η": {"r²SCAN": 0.09, "LAK": 0.16, "HSE06": 0.09}}], "other_atoms_within_4_Å": {"columns": "the atom (and its neighbours), its distance from the defect in Å, C_Q in MHz in the perfect film in r²SCAN, the same here in r²SCAN, LAK and HSE06, and η here in r²SCAN", "rows": ["Zn 56 (4 O and 1 H, was 4 O) 1.73 -16.6 18.5 19.1 18.9 0.41", "O 147 (InGaZn2) 2.79 1.56 1.61 1.55 1.65 0.74", "O 127 (InGaZn) 2.82 3.41 3.88 3.61 4.06 0.43", "O 113 (InGa2) 2.89 5.87 5.93 5.60 6.13 0.69", "O 115 (InGaZn) 2.91 5.33 5.25 4.82 5.49 0.20", "O 140 (In2Ga2) 2.96 -2.16 -2.57 -2.45 -2.67 0.73", "O 153 (InGaZn) 3.02 5.40 5.36 5.03 5.54 0.76", "O 108 (In2Ga2) 3.13 2.58 3.02 2.88 3.10 0.45", "O 155 (Ga2Zn) 3.14 5.20 -4.36 -4.12 -4.53 0.95", "O 112 (In3Zn) 3.27 2.52 2.42 2.39 2.44 0.39", "Ga 34 (4 O) 3.28 11.5 12.8 12.8 13.4 0.58", "Ga 25 (4 O) 3.36 18.2 18.6 18.7 19.3 0.30", "O 117 (InGaZn2) 3.63 2.57 2.12 2.01 2.12 0.29", "Ga 27 (4 O) 3.69 10.6 14.4 14.3 15.1 0.71", "Ga 38 (4 O) 3.71 -25.9 -26.1 -26.1 -27.5 0.38", "O 86 (In3Ga) 3.85 2.06 1.91 1.73 2.01 0.27", "In 16 (5 O) 3.87 163 177 174 185 0.22"]}, "run_times": ["r²SCAN ground state, with core levels and field gradients, in VASP, 2 runs (168 atoms): 799 to 805 s each on 16 vCPUs (AMD EPYC).", "LAK ground state, with core levels and field gradients, in VASP (168 atoms): 1,095 s on 16 vCPUs (AMD EPYC).", "HSE06 ground state, with core levels and field gradients, in VASP (168 atoms): 4,049 s on 16 vCPUs (AMD EPYC)."]}